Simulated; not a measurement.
{"formula": "Y8P3Te3Se", "space_group": "R-3m", "property": "electric field gradients and quadrupole couplings", "method": {"name": "r²SCAN+rVV10", "program": "dft", "known_error": "In our tests on 74 crystals, 83 quadrupole couplings of various elements lay typically 10% from the measured ones, and within 25% four times in five, though small ones can be far off."}, "notes": ["The gradients are for atoms at rest. Vzz is the tensor's principal value of largest size. A site's number counts its element's sites in the structure's order.", "Spin–orbit coupling is left out, which can move the gradients at and beside Te. In our tests it moved some heavy elements' by next to nothing, and Bi's in Bi₂Se₃ by over half."], "caution": "Some of these results are doubtful; see the notes after them.", "values": {"sites": {"Y1": {"Vzz_1e21_V_per_m2": 0.17, "asymmetry": 0.0}, "Y2": {"Vzz_1e21_V_per_m2": 4.67, "asymmetry": 0.02}, "P": {"Vzz_1e21_V_per_m2": -0.41, "asymmetry": 0.68, "Vzz_axis": "at 17° to its shortest bond (to Y)"}, "Te": {"Vzz_1e21_V_per_m2": -3.77, "asymmetry": 0.02}, "Se": {"Vzz_1e21_V_per_m2": -0.93, "asymmetry": 0.0}}}, "structure": {"cell": {"a": 8.172, "c": 20.689}, "sites": [["Y", "6c", 0, 0, 0.2363], ["Y", "18h", 0.1585, 0.8415, 0.0925], ["P", "9d", 0.5, 0, 0.5], ["Te", "9e", 0.5, 0, 0], ["Se", "3b", 0, 0, 0.5]], "relaxed_in": "r²SCAN+rVV10", "starting_structure": "a calculated one from the Alexandria database"}, "ground_state": {"method": "r²SCAN+rVV10", "program": "dft", "energy_above_hull_meV_per_atom": 53, "magnetic_order": "none"}, "notes_on_the_results": {"notes": ["By Löwdin's projections, P's p orbital along the axis of Vzz holds 1.34 electrons, and the two across it 1.36 each on average. These counts move charge from anions to cations, so they compare only between sites with like neighbours, and to about 0.03 electron. In our tests an imbalance of under 0.2 electron followed the gradient poorly.", "At Y1, Y2, Te and Se, a coarser mesh of k-points may change the gradient by up to a quarter, or by 0.04 × 10²¹ V/m² where it is small."]}, "run_times": {"this_property": ["r²SCAN+rVV10 single point with electric field gradients, 2 runs (15 atoms): 18 s (8×8×8 k-mesh) and 18 s (6×6×6 k-mesh) on 16 vCPUs.", "r²SCAN+rVV10 single point (15 atoms, 6×6×6 k-mesh): 17 s on 16 vCPUs (AMD EPYC).", "Together these used 14 vCPU-minutes."]}}